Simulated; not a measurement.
{"material": "Be(0001) on LaScO₃(100) (orthorhombic perovskite structure)", "family": "metal films on ceramics with which they would react", "design": {"metal": "Be(0001)", "substrate": "LaScO3(100)"}, "interface": "Be(0001) on LaScO₃(100) (orthorhombic perovskite structure)", "metal_structure": "hcp", "model": "A clean film on a clean face, at 0 K. It is strained to a common cell with at least six of its atoms to a layer, and never to a smaller one or a multiple of that, even where the two lattices match, so it usually meets the face at many different sites. The work of adhesion is the work to part them, or twice the metal's surface energy if that is less. The contact angle follows from it by the Young–Dupré equation.", "method": "r²SCAN+rVV10 with PAW at 450 eV, in the DFT code. The learned potential PET-MAD searched for the face's reconstruction and the film's placing, and DFT relaxed the lowest that it found, with the ceramic's lower half held and the film's outer layers rigid. There is no dipole correction. Each material's crystal and surface energy, and an insulator's band edges, were calculated once beforehand, and aren't among this design's timed runs.", "check_against_measurements": {"summary": "This method failed its check. On 45 pairs that would react, changes in the work of adhesion were 1.3 J/m² from those of liquid drops, mostly read at second hand, where 0.45 was allowed and predicting none gives 0.94. Under half of the large changes had the right sign. The drops' works were divided by 0.78, for temperature. A real drop lies on the products of its reaction, while this film lies on the unreacted crystal. The angle was not scored, and the height and any barrier are unchecked.", "properties": {}}, "known_limit": "The work to part is the strained film's, while the metal's surface energy is the unstrained one. The contact angle, the cap on the work of adhesion and any interface energy therefore mix the two, and may be biased where the strain changes the film's area by over 5%, as it does in this cell. The size of that bias wasn't calculated.", "caution": "Some of these results are doubtful; see the notes after them.", "work_of_adhesion_J_per_m2": 1.43, "work_to_part_J_per_m2": 1.43, "work_to_part_before_sides_relax_J_per_m2": 2.81, "work_to_part_by_PET_MAD_J_per_m2": 1.05, "given_back_as_sides_relax_J_per_m2": {"film": 0.17, "ceramic": 1.21}, "contact_angle_degrees": 107, "metal_surface_energy_J_per_m2": 1.99, "ceramic_surface_energy_mean_of_both_faces_J_per_m2": 1.45, "first_layer_above_highest_ceramic_atom_angstrom": 1.14, "first_layer_to_nearest_ceramic_atom": {"Be–O": {"least_angstrom": 1.66, "mean_angstrom": 2.28, "film_atoms": 11, "film_atoms_near_the_least": 6, "near_means_within_angstrom": 0.35}, "Be–La": {"least_angstrom": 2.88, "mean_angstrom": 3.38, "film_atoms": 11, "film_atoms_near_the_least": 5, "near_means_within_angstrom": 0.35}, "Be–Sc": {"least_angstrom": 2.64, "mean_angstrom": 3.2, "film_atoms": 11, "film_atoms_near_the_least": 4, "near_means_within_angstrom": 0.35}}, "in_the_top_angstrom_of_a_cell_of_the_bare_face": "4 O, 1 La and 2 Sc", "area_angstrom2": 45.7, "film_principal_strains": [0.0033, -0.0634], "angle_as_laid_between_film_shortest_in_plane_bond_and_face_shortest_repeat_degrees": 19.6, "k_mesh": [5, 3, 1], "electron_barrier_with_HSE06_edges_eV": 1.61, "ceramic_HSE06_gap_on_its_mesh_eV": 5.86, "barrier_range_over_the_middle_atoms_eV": 0.5, "barrier_definition": "The bulk's HSE06 conduction edge, lined up on the electrostatic potential at the slab's middle atoms, less the slab's r²SCAN+rVV10 Fermi level. The range is the span of those atoms' line-ups. That span is between single sites of a thin, relaxed slab, and isn't the mean's error. In 173 test designs the innermost atoms alone moved the mean by at most about 0.25 eV.", "bulk_HSE06_and_r2SCAN_edges_seconds_on_16_CPUs": 309, "crystals": ["LaScO₃ is indexed in Pnma, with a = 5.776 Å, b = 8.071 Å, c = 5.665 Å, as DFT relaxed it. It started from the Crystallography Open Database's entry 1532823, which PET-MAD relaxed first."], "structure_relaxed_by_PET_MAD": {"cell_angstrom": [[0.0, 5.665, 0.0], [-8.071, 0.0, 0.0], [0.0, 0.0, 28.506]], "elements": ["O", "O", "La", "O", "Sc", "Sc", "O", "La", "O", "O", "O", "O", "La", "O", "Sc", "Sc", "O", "La", "O", "O", "O", "O", "La", "O", "Sc", "Sc", "O", "La", "O", "O", "O", "O", "La", "O", "Sc", "Sc", "O", "La", "O", "O", "Be", "Be", "Be", "Be", "Be", "Be", "Be", "Be", "Be", "Be", "Be", "Be", "Be", "Be", "Be", "Be", "Be", "Be", "Be", "Be", "Be", "Be", "Be", "Be", "Be", "Be", "Be", "Be", "Be", "Be", "Be", "Be", "Be", "Be", "Be", "Be", "Be", "Be", "Be", "Be", "Be", "Be", "Be", "Be"], "positions_angstrom": [[-4.155, 0.891, 5.501], [-7.952, 0.891, 5.5], [-2.018, 0.109, 6.211], [-6.054, 3.338, 6.114], [-7.97, 2.668, 6.434], [-4.138, 2.668, 6.433], [-2.018, 2.457, 6.499], [-6.055, 5.635, 6.536], [-3.653, 4.466, 7.526], [-0.382, 4.466, 7.526], [-4.447, 1.719, 8.154], [-7.659, 1.718, 8.153], [-2.019, 2.933, 8.971], [-6.054, 5.099, 9.076], [-8.049, 5.636, 9.234], [-4.059, 5.636, 9.233], [-2.018, 0.529, 9.326], [-6.054, 2.774, 9.602], [-3.618, 3.99, 10.446], [-0.418, 3.99, 10.446], [-4.424, 1.124, 11.012], [-7.692, 1.122, 11.014], [-2.007, 5.618, 11.96], [-6.054, 3.3, 12.083], [-0.037, 2.826, 12.109], [-3.998, 2.822, 12.104], [-2.018, 2.306, 12.291], [-6.064, 0.031, 12.336], [-3.681, 4.43, 13.405], [-0.339, 4.443, 13.397], [-4.338, 1.736, 13.925], [-7.766, 1.725, 13.924], [-2.015, 2.848, 14.699], [-6.045, 5.285, 14.674], [-0.057, 5.721, 15.067], [-3.967, 5.723, 15.014], [-2.011, 0.487, 14.654], [-6.069, 2.969, 14.906], [-3.681, 4.029, 16.426], [-0.277, 3.924, 16.279], [-2.785, 3.154, 17.595], [-1.975, 1.148, 17.505], [-1.14, 4.78, 17.539], [-4.963, 3.706, 17.548], [-4.209, 1.552, 17.6], [-3.446, 5.248, 17.582], [-7.111, 4.234, 17.502], [-6.327, 2.139, 17.698], [-5.735, 5.804, 17.604], [-8.575, 2.684, 17.389], [-7.828, 0.728, 17.729], [-3.693, 3.98, 19.451], [-2.964, 1.906, 19.398], [-2.225, 5.521, 19.364], [-5.889, 4.477, 19.418], [-5.123, 2.43, 19.411], [-4.434, 0.356, 19.416], [-8.07, 5.021, 19.379], [-7.382, 2.946, 19.357], [-6.604, 0.904, 19.455], [-1.489, 3.476, 19.336], [-8.856, 1.42, 19.45], [-2.722, 3.187, 21.221], [-1.988, 1.128, 21.221], [-1.255, 4.732, 21.221], [-4.924, 3.702, 21.221], [-4.19, 1.642, 21.221], [-3.456, 5.247, 21.221], [-7.125, 4.217, 21.221], [-6.391, 2.157, 21.221], [-5.657, 5.762, 21.221], [-8.592, 2.672, 21.221], [-7.858, 0.612, 21.221], [-3.7, 4.046, 23.006], [-2.967, 1.986, 23.006], [-2.233, 5.59, 23.006], [-5.902, 4.56, 23.006], [-5.168, 2.501, 23.006], [-4.434, 0.441, 23.006], [-8.103, 5.076, 23.006], [-7.369, 3.016, 23.006], [-6.636, 0.956, 23.006], [-1.499, 3.531, 23.006], [-8.837, 1.471, 23.006]]}, "structure_relaxed_by_DFT": {"cell_angstrom": [[0.0, 5.665, 0.0], [-8.071, 0.0, 0.0], [0.0, 0.0, 28.506]], "elements": ["O", "O", "La", "O", "Sc", "Sc", "O", "La", "O", "O", "O", "O", "La", "O", "Sc", "Sc", "O", "La", "O", "O", "O", "O", "La", "O", "Sc", "Sc", "O", "La", "O", "O", "O", "O", "La", "O", "Sc", "Sc", "O", "La", "O", "O", "Be", "Be", "Be", "Be", "Be", "Be", "Be", "Be", "Be", "Be", "Be", "Be", "Be", "Be", "Be", "Be", "Be", "Be", "Be", "Be", "Be", "Be", "Be", "Be", "Be", "Be", "Be", "Be", "Be", "Be", "Be", "Be", "Be", "Be", "Be", "Be", "Be", "Be", "Be", "Be", "Be", "Be", "Be", "Be"], "positions_angstrom": [[-4.155, 0.891, 5.501], [-7.952, 0.891, 5.5], [-2.018, 0.109, 6.211], [-6.054, 3.338, 6.114], [-7.97, 2.668, 6.434], [-4.138, 2.668, 6.433], [-2.018, 2.457, 6.499], [-6.055, 5.635, 6.536], [-3.653, 4.466, 7.526], [-0.382, 4.466, 7.526], [-4.447, 1.719, 8.154], [-7.659, 1.718, 8.153], [-2.019, 2.933, 8.971], [-6.054, 5.099, 9.076], [-8.049, 5.636, 9.234], [-4.059, 5.636, 9.233], [-2.018, 0.529, 9.326], [-6.054, 2.774, 9.602], [-3.618, 3.99, 10.446], [-0.418, 3.99, 10.446], [-4.435, 1.117, 10.994], [-7.686, 1.119, 10.987], [-2.014, 5.596, 11.983], [-6.059, 3.292, 12.035], [-0.04, 2.806, 12.112], [-4.011, 2.807, 12.112], [-2.026, 2.3, 12.257], [-6.071, 0.008, 12.35], [-3.707, 4.428, 13.376], [-0.328, 4.43, 13.37], [-4.352, 1.729, 13.914], [-7.77, 1.699, 13.89], [-2.036, 2.813, 14.709], [-6.051, 5.272, 14.662], [-0.064, 5.696, 15.069], [-3.985, 5.707, 15.024], [-2.021, 0.456, 14.612], [-6.097, 2.936, 14.941], [-3.655, 4.046, 16.427], [-0.304, 3.904, 16.26], [-2.793, 3.16, 17.6], [-1.962, 1.162, 17.502], [-1.129, 4.808, 17.531], [-4.954, 3.727, 17.541], [-4.212, 1.546, 17.576], [-3.424, 5.275, 17.569], [-7.107, 4.249, 17.503], [-6.316, 2.163, 17.706], [-5.737, 5.815, 17.605], [-8.561, 2.698, 17.392], [-7.809, 0.745, 17.678], [-3.68, 3.976, 19.465], [-2.958, 1.9, 19.398], [-2.219, 5.523, 19.362], [-5.882, 4.473, 19.438], [-5.103, 2.423, 19.416], [-4.429, 0.338, 19.4], [-8.057, 5.021, 19.375], [-7.378, 2.959, 19.37], [-6.6, 0.909, 19.453], [-1.48, 3.483, 19.339], [-8.846, 1.419, 19.444], [-2.709, 3.196, 21.229], [-1.975, 1.136, 21.229], [-1.241, 4.74, 21.229], [-4.91, 3.711, 21.229], [-4.176, 1.651, 21.229], [-3.442, 5.255, 21.229], [-7.111, 4.226, 21.229], [-6.377, 2.166, 21.229], [-5.644, 5.77, 21.229], [-8.579, 2.681, 21.229], [-7.845, 0.621, 21.229], [-3.687, 4.054, 23.014], [-2.953, 1.994, 23.014], [-2.219, 5.599, 23.014], [-5.888, 4.569, 23.014], [-5.154, 2.509, 23.014], [-4.421, 0.449, 23.014], [-8.089, 5.084, 23.014], [-7.356, 3.024, 23.014], [-6.622, 0.964, 23.014], [-1.486, 3.539, 23.014], [-8.823, 1.479, 23.014]]}, "notes_on_the_results": {"warnings": ["The ceramic's top, from which the height is taken, is at its highest O, and 0.51 Å above the bare face's. Of the atoms in its outer 1 Å, 2 of 3 O have risen by 0.34 to 0.51 Å, 1 of 3 O has sunk by 0.69 Å and 1 of 1 La has sunk by 0.27 Å. The rest have kept their heights within 0.1 Å.", "By PET-MAD's energies of known phases, these two would react, by 0.08 eV an atom. This is their contact before any new phase has grown."]}, "run_times": ["search of a film's placings with PET-MAD (84 atoms): 84 s on 16 vCPUs (AMD EPYC).", "r²SCAN+rVV10 relaxation of a slab, 5 runs (40 to 84 atoms): 23 to 217 s each on 16 vCPUs (AMD EPYC).", "r²SCAN+rVV10 levels of a slab (84 atoms): 37 s on 16 vCPUs (Intel Xeon)."]}